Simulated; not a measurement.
{"formula": "Rb2BiScTe4", "space_group": "P2/m", "property": "refractive index and optical absorption", "method": {"name": "r²SCAN with spin–orbit coupling, by independent particles, with the shift that would give HSE06's gap without the coupling, and without excitons, local fields or phonons", "program": "dft", "known_error": "In our tests it missed 15 measured gaps of compounds of Tl, Pb or Bi by 0.4 eV on average, mostly too low, and eight refractive indices were 4% too high."}, "notes": ["Each transition is smeared by 0.1 eV, which limits how well an onset is placed.", "The remaining notes are on the crystal's structure and ground state.", "Without spin–orbit coupling, the gap in r²SCAN+rVV10 of a compound of Pb, Bi or Po can be far wider than the real one, as it is in PbTe and Bi₂Te₃.", "With spin–orbit coupling a gap in r²SCAN+rVV10 is usually too narrow, so it needn't be nearer the real one than the gap without."], "structure": {"cell": {"a": 7.75, "b": 4.424, "c": 8.776, "beta": 106.65}, "sites": [["Rb", "1a", 0, 0, 0], ["Rb", "1e", 0.5, 0.5, 0], ["Bi", "1f", 0, 0.5, 0.5], ["Sc", "1g", 0.5, 0, 0.5], ["Te", "2m", 0.2492, 0, 0.7001], ["Te", "2n", 0.2825, 0.5, 0.3065]], "relaxed_in": "r²SCAN+rVV10", "starting_structure": "a calculated one from the Alexandria database"}, "values": {"refractive_index_at_long_wavelengths": 3.07, "electronic_permittivity": 9.44, "refractive_index_at_589_nm": 3.94, "refractive_index_at_589_nm_by_polarisation": {"nearly perpendicular to the ab plane": 3.19, "along b": 3.83, "at 5° from a": 4.72}, "birefringence_at_long_wavelengths": 0.521, "birefringence_at_589_nm": 1.522, "abbe_number": null, "onset_of_direct_absorption_at_1_per_μm_eV": 1.47, "onset_above_band_gap_eV": 0.03, "onset_of_direct_absorption_at_10_per_μm_eV": 1.81, "direct_absorption_at_589_nm_per_μm": 28, "efficiency_of_an_ideal_solar_cell_0.5_μm_thick_by_direct_absorption_percent": 31.3}, "ground_state": {"method": "r²SCAN+rVV10", "program": "dft", "energy_above_hull_meV_per_atom": 7, "magnetic_order": "none"}, "notes_on_the_results": {"notes": ["Every transition is moved up by 0.28 eV, which without the coupling would make the least direct gap 2.16 eV, as in HSE06. The coupling narrows r²SCAN's least direct gap by 0.72 eV, to 1.16 eV, which the shift makes 1.44 eV. The band gap is taken as 1.44 eV too, since the change in r²SCAN's would leave the one in HSE06 at 1.50 eV, above that direct gap.", "Some polarisation reaches 1 per μm at 1.44 eV, and at 1.69 eV all of them do, a spread of 0.25 eV. The first polarisation lies along b and the last nearly perpendicular to the ab plane, 90° apart.", "Up to 8 eV, the mean ε₂, smoothed by 0.1 eV, has peaks of 11 at 2.3 eV and 12 at 3.9 eV.", "Light of 589 nm lies above the direct gap, so the index there is the real part of a complex one, which we haven't tested and which can change fast with the wavelength. The mean index doesn't rise from 656 nm to 486, where it is 4.08 and 3.19, so it has no Abbe number.", "Sunlight (AM1.5G) offers 31.3 mA/cm² above the band gap of 1.44 eV, of which a film 500 nm thick on a mirror, with no reflection at its front, absorbs 29.8. With only the radiative loss of a perfect absorber with that gap, a film's efficiency would be 31.3%.", "Without the coupling, by the same functional and shift, absorption would reach 1 per μm at 2.16 eV, which is 0.05 eV above its band gap of 2.11 eV; the spread between polarisations would be 0.19 eV; the index at 589 nm would be 3.90; a film's efficiency would be 19.0%."]}, "run_times": {"this_property": ["r²SCAN single point, 2 runs (8 atoms): 10 s (32 k-points) and 16 s (140 k-points) on 4 vCPUs (Intel Xeon).", "r²SCAN single point with band energies (8 atoms, 32 k-points, bands at 97 k-points): 9 s on 16 vCPUs (Intel Xeon).", "r²SCAN single point with band energies, 2 runs (8 atoms, 32 k-points): 9 s (bands at 15 k-points) and 12 s (bands at 33 k-points) on 4 vCPUs (Intel Xeon).", "HSE06 single point with band energies (8 atoms, 45 k-points, bands at 9 k-points): 29 s on 16 vCPUs (Intel Xeon).", "r²SCAN+SOC single point with band energies (8 atoms, 32 k-points, with a search for the band edges over many further k-points): 10 s on 16 vCPUs (Intel Xeon).", "r²SCAN+SOC single point with independent-particle optics (8 atoms, 50 k-points, 1,350-point k-mesh for the optics, 218 bands): 7.5 min on 16 vCPUs (AMD EPYC).", "r²SCAN single point with independent-particle optics (8 atoms, 50 k-points, 1,350-point k-mesh for the optics, 109 bands): 29 s on 16 vCPUs (AMD EPYC).", "r²SCAN single point with independent-particle optics (8 atoms, 60 k-points, 30-point k-mesh for the optics, 109 bands, k·p interpolation between the k-points): 57 s on 4 vCPUs (Intel Xeon).", "Together these used 2.5 vCPU-hours."]}}